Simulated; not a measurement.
{"formula": "NbFeRhIr", "space_group": "I-4m2", "property": "magnetic moments under pressure", "method": {"name": "r²SCAN, from cells of slightly less and more volume with the shape and atoms relaxed, at 0 K", "program": "dft", "known_error": "In our tests of r²SCAN on three strongly magnetic metals, the net moment's fall with pressure was within 12% of the measured one in two of them, but three times too small in YFe₂, and in 29 crystals whose d ln m/d ln V was 1 or more, another meta-GGA found no magnetic order in half, and typically differed by a factor of two in the rest."}, "notes": ["The values leave out spin–orbit coupling.", "The remaining notes are on the crystal's structure and ground state.", "r²SCAN puts the magnetic metals Cr, Fe and Co too low in energy beside many of their compounds, so one that has been made can seem unstable, most of all where that element is among its competing phases.", "r²SCAN can give a metal moments that are too large, or that the real one lacks, and can choose the wrong order."], "structure": {"cell": {"a": 3.976, "c": 7.34}, "sites": [["Nb", "2a", 0, 0, 0], ["Fe", "2b", 0, 0, 0.5], ["Rh", "2c", 0, 0.5, 0.25], ["Ir", "2d", 0, 0.5, 0.75]], "relaxed_in": "r²SCAN", "starting_structure": "a calculated one from the Alexandria database"}, "values": {"log_moment_slope_with_log_volume": 0.7, "hydrostatic_bulk_modulus_GPa": 243}, "ground_state": {"method": "r²SCAN", "program": "dft", "energy_above_hull_meV_per_atom": 32, "magnetic_order": "antiferromagnetic"}, "notes_on_the_results": {"notes": ["With 2% less and more volume (steps of 0.02 in ln V), and the shape and atoms relaxed, in the same magnetic order, the pressure changes by +5.07 and −4.63 GPa, which is a bulk modulus of 243 GPa. Each 1% of volume changes a by 0.39% and c by 0.22%.", "The integral of the spin density's size, which is 0.89 μB per atom, changes by −1.44% when squeezed and by +1.37% when stretched, so d ln m/d ln V is 0.70."]}, "run_times": {"this_property": ["r²SCAN relaxation in a fixed cell, 5 runs (16 atoms, 392 k-points, spin-polarised, 1 step): 55 to 70 s each on 16 vCPUs (Intel Xeon), summing to 5.1 min."]}}